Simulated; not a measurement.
{"formula": "LaIr2O6", "space_group": "P-31m", "property": "shifts of the vibrations at Γ with pressure", "method": {"name": "harmonic modes at Γ, from force constants by displacements in r²SCAN, in cells with 1% less and more volume, with the shape and atoms relaxed, in the same magnetic order", "program": "The DFT code, with our own scripts for the modes and their slopes", "known_error": "We haven't tested a magnet's slopes against measurement, but in 14 insulators without moments, half of 62 measured slopes, all under 10 cm⁻¹ per GPa, were met within 0.4."}, "notes": ["A Grüneisen parameter is −d ln ν/d ln V, and a slope is that times the frequency over the bulk modulus, both at zero pressure and 0 K.", "In our tests, two codes' Grüneisen parameters differed by up to 0.15 for lines above 170 cm⁻¹, and mostly by up to 0.4 for those from 90 to 150, and none under 90 was compared. For a line near 90 cm⁻¹ that pressure softens fast, they were −5.9 and −4.4.", "Polar modes are taken at their transverse frequencies.", "The values leave out spin–orbit coupling.", "The remaining notes are on the crystal's structure and ground state.", "The ground state's two gaps alone don't show whether spin–orbit coupling has inverted the bands.", "With spin–orbit coupling a gap in r²SCAN is usually too narrow, unless the bands are inverted, so it needn't be nearer the real one than the gap without.", "The magnetic orders were compared without spin–orbit coupling, which is strong on Ir, and can change which is lowest.", "r²SCAN can choose the wrong magnetic order, or give one to a crystal that really has none."], "caution": "The crystal's structure or ground state is in some doubt; see the notes after the results.", "structure": {"cell": {"a": 5.264, "c": 5.112}, "sites": [["La", "1a", 0, 0, 0], ["Ir", "2d", "1/3", "2/3", 0.5], ["O", "6k", 0.3663, 0, 0.2927]], "relaxed_in": "r²SCAN", "starting_structure": "a calculated one from the Alexandria database"}, "values": {"highest_mode_slope_cm-1_per_GPa": 5.0, "highest_mode_gruneisen_parameter": 1.06, "least_gruneisen_parameter_of_modes_from_50_cm-1": -0.8, "modes": [{"frequency_cm-1": 95, "symmetry": "A2u", "allowed_in": "infrared", "gruneisen_parameter": -0.8, "slope_cm-1_per_GPa": -0.5, "kinetic_energy_and_motion": "La 65%, O 27%"}, {"frequency_cm-1": 110, "symmetry": "Eu", "allowed_in": "infrared", "gruneisen_parameter": 3.1, "slope_cm-1_per_GPa": 2.4, "kinetic_energy_and_motion": "La 77%, Ir 18%"}, {"frequency_cm-1": 162, "symmetry": "A2g", "allowed_in": "neither Raman nor infrared", "gruneisen_parameter": -0.3, "slope_cm-1_per_GPa": -0.3, "kinetic_energy_and_motion": "Ir 93%"}, {"frequency_cm-1": 226, "symmetry": "Eg", "allowed_in": "Raman", "gruneisen_parameter": -0.2, "slope_cm-1_per_GPa": -0.3, "kinetic_energy_and_motion": "Ir 68%, O 32%"}, {"frequency_cm-1": 230, "symmetry": "A2u", "allowed_in": "infrared", "gruneisen_parameter": 1.13, "slope_cm-1_per_GPa": 1.8, "kinetic_energy_and_motion": "O 77%"}, {"frequency_cm-1": 283, "symmetry": "Eg", "allowed_in": "Raman", "gruneisen_parameter": 0.36, "slope_cm-1_per_GPa": 0.7, "kinetic_energy_and_motion": "O 73%, Ir 27%"}, {"frequency_cm-1": 300, "symmetry": "Eu", "allowed_in": "infrared", "gruneisen_parameter": -0.49, "slope_cm-1_per_GPa": -1.0, "kinetic_energy_and_motion": "O 95%"}, {"frequency_cm-1": 353, "symmetry": "A1g", "allowed_in": "Raman", "gruneisen_parameter": 0.01, "slope_cm-1_per_GPa": 0.0, "kinetic_energy_and_motion": "O 100%"}, {"frequency_cm-1": 448, "symmetry": "A2u", "allowed_in": "infrared", "gruneisen_parameter": 1.16, "slope_cm-1_per_GPa": 3.6, "kinetic_energy_and_motion": "O 80%, Ir 20%; stretches Ir–O"}, {"frequency_cm-1": 495, "symmetry": "Eg", "allowed_in": "Raman", "gruneisen_parameter": 1.19, "slope_cm-1_per_GPa": 4.0, "kinetic_energy_and_motion": "O 98%; stretches Ir–O"}, {"frequency_cm-1": 495, "symmetry": "Eu", "allowed_in": "infrared", "gruneisen_parameter": 1.38, "slope_cm-1_per_GPa": 4.7, "kinetic_energy_and_motion": "O 89%; stretches Ir–O"}, {"frequency_cm-1": 504, "symmetry": "A2g", "allowed_in": "neither Raman nor infrared", "gruneisen_parameter": 1.09, "slope_cm-1_per_GPa": 3.8, "kinetic_energy_and_motion": "O 93%; stretches Ir–O"}, {"frequency_cm-1": 511, "symmetry": "A1u", "allowed_in": "neither Raman nor infrared", "gruneisen_parameter": 0.9, "slope_cm-1_per_GPa": 3.2, "kinetic_energy_and_motion": "O 100%; stretches Ir–O"}, {"frequency_cm-1": 554, "symmetry": "Eg", "allowed_in": "Raman", "gruneisen_parameter": 1.32, "slope_cm-1_per_GPa": 5.0, "kinetic_energy_and_motion": "O 97%; stretches Ir–O"}, {"frequency_cm-1": 576, "symmetry": "Eu", "allowed_in": "infrared", "gruneisen_parameter": 0.96, "slope_cm-1_per_GPa": 3.8, "kinetic_energy_and_motion": "O 96%; stretches Ir–O"}, {"frequency_cm-1": 682, "symmetry": "A1g", "allowed_in": "Raman", "gruneisen_parameter": 1.06, "slope_cm-1_per_GPa": 5.0, "kinetic_energy_and_motion": "O 100%; stretches Ir–O"}], "bulk_modulus_GPa": 145, "percent_change_of_axes_for_1_percent_of_volume": {"a": 0.18, "c": 0.65}}, "ground_state": {"method": "r²SCAN", "program": "dft", "energy_above_hull_meV_per_atom": 56, "magnetic_order": "antiferromagnetic"}, "notes_on_the_results": {"notes": ["A separate calculation of its harmonic spectrum, by frozen waves, found no imaginary mode at its own wavevectors.", "The remaining notes are on the crystal's structure and ground state.", "Without a U, the gap in r²SCAN of a compound with moments on an open d shell can be several times too narrow."]}, "run_times": {"this_property": ["r²SCAN relaxation in a fixed cell, 5 runs (18 atoms, 196 k-points, spin-polarised): from 10 s (1 step) to 17 s (4 steps) on 16 vCPUs (AMD EPYC), summing to 70 s.", "r²SCAN finite-difference Γ-point phonons with their ground state, 3 runs (18 atoms, 196 k-points, spin-polarised): 2.0 to 3.2 min each on 16 vCPUs (AMD EPYC), summing to 7.4 min.", "Together these used 2.3 vCPU-hours."]}}